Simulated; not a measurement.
{"film": "Cu", "face": "Cu(111)", "precursor": "Cu(P(CH3)3)Cp", "co_reactants": ["H2O2"], "abbreviations": {"CpH": "cyclopentadiene, C5H6", "Cp": "cyclopentadienyl, C5H5"}, "about": "A calculated cycle of thermal atomic layer deposition (ALD), in growth on one face of the film itself, so it says nothing of nucleation on another material. Its values are calculated, and use a measurement only where they say so. The precursor and the process may never have been tried, and volatility wasn't calculated. * marks an adsorbed species, (g) a gas and (s) a solid. Formulas show which atoms are joined, and no multiple bonds.", "caveat": "In rev-vdW-DF2's tests of this slab with Cl, CO and an adatom, a finer k-mesh than the energies' moved an energy of adsorption by up to 0.02 eV (1.4%), a wider cell (where the site was the same) by 0.03 eV (2.2%), and more held layers by 0.04 eV (3.0%), where the percentages are of those energies' mean size.", "series": ["Thermal ALD on Cu(111) with H2O2, in which the metal's precursor changes", "Thermal ALD on Cu(111) from Cu(P(CH3)3)Cp, in which the co-reactant changes", "Thermal ALD from Cu(P(CH3)3)Cp and H2O2, in which the film or its face changes"], "conditions": "Cu(P(CH3)3)Cp at 10 Pa for 2 s, then H2O2 at 100 Pa for 10 s, each followed by 5 s in vacuum.", "method": {"slab": "The slab was cut from the crystal at rev-vdW-DF2's lattice (a = 3.608 Å), and is 6.2 Å thick, with its lowest 50% of atoms held.", "dft": "Plane-wave PAW DFT in our DFT code. Each adsorbed fragment and each step was calculated alone on a slab about 11 to 14 Å wide. Learned potentials proposed poses and paths, and rev-vdW-DF2 gave the structures and the adsorbates' harmonic vibrations. r²SCAN+rVV10, optB88-vdW and RPBE are single points on those. optB88-vdW is close kin to rev-vdW-DF2, so their agreement shows little. RPBE has no dispersion, and can leave a molecule unbound on those structures, which acts as a false barrier to its landing, so its kinetics means little for bulky precursors.", "network": "The steps were listed by rule: the loss of each ligand, the scissions of small fragments, chosen transfers of H and of ligands, and the ways to volatile products. A step outside that list may be faster. A metal complex or silane that any of our cycles doses is taken only in the pose in which it lands, even where a step makes it on the face. Some have a form that is lower by 0.2 to about 2 eV, so such a step can be far too slow. A larger ligand breaks down only by the one or two routes that a rough search with the learned potential PET-MAD found easiest, and takes H in one order. That choice matters: for one Ru precursor, adding other cycles' carbon fragments cut the growth 7 to 600 times, and the precursor's own deposition thousands of times.", "rates": "Harmonic transition-state theory, on the adsorbates' own modes less a saddle's lowest, with those under 50 cm⁻¹ raised to that, and ideal gases with their full entropy. There's no tunnelling, and equivalent paths count once. Diffusion and a molecule's landing in its adsorbed state are assumed to have no barrier. An atom joins or leaves a solid, with no barrier, as a bare adatom. On a flat face a lone one usually lies well above the solid, so the last ligand may leave more easily at a real step or island. A metal atom can also do so with one of the face's O, as at a kink, and in a further run with one halogen. Either can give etching, which may or may not be real. Where DFT's layers of a compound film's own elements, or of Al or Zn, gather into islands, atoms also pass straight between those and the solids, which can speed etching as well as growth, though a step's values are a lone adatom's. Other atoms first have to leave theirs.", "simulation": "Our own mean-field rate equations, with 15 sites a nm² and nothing fitted to measurements, ran from the clean face for up to 100 cycles. Residues can go on building up for thousands, so even a growth that isn't marked as still changing may later fall, or stop. By-products never return, one with a metal, Si or B but no C or H leaves no faster than its vapour pressure in that functional allows (where it isn't also a reactant, and the calculated solids and 100 Pa of O2 can make it up; RPBE's is often many powers of ten above the others', and can give false etching), and the face keeps its structure. In a cycle, residues stay on top and block the face, and a solid that their chemical potentials favour is only noted. The precursor was also run by itself, on the steps that all its cycles on this face share, and once more with its metal's carbides, nitrides, oxides and phosphides free to grow and one atomic layer of the film within reach. Any carbon of its own can also become graphite, with no barrier, in a third such run, and in no other. In those three its own O, and its N except on a nitride, are crowded as its other fragments are. No other solid has a surface of its own, so the model can miss the growth of an oxide that ends a real window. The cycles ended sooner only where they repeated exactly, or were very slow to integrate. Any others are marked as still changing if their deposit varied by over 5% plus 0.005 atoms a nm² in the last 30, unless they swing. A swing's mean can depend on the time steps. Bare foreign adatoms that are under 1e-20 a site name no solid, unless the face also holds islands of them, or bare carbon chains.", "crowding": "A fragment's binding weakens as in DFT's layers of it, or of one with the same two or more atoms other than H, and steeply beyond the densest, which a small cell can make too sharp for a large ligand. Any other, and NH3, is raised by the layer's spreading pressure times its van der Waals footprint, and if it's volatile by at most its binding. Any attraction in DFT's layers is left out, unless single atoms gather into islands. A gas with a calculated vapour pressure counts as volatile above 1e-4 Pa, a sharp switch that can itself start or stop the growth. Only this cycle's own layers lend their curves, so another cycle on this face may crowd the same fragment differently. A molecule that may lie on top of the layer takes almost no room, so one that evaporates slowly can pile up past a layer. A metal complex's saddle is raised as its reactants are, and any other by the mean of its two sides. There are no hydrogen bonds between unlike species, so NH3 and H2O are hindered too much. In 5678 of our rev-vdW-DF2 calculations of a fragment or a saddle in a layer of another, made after this rule was chosen, the mean rise was 0.52 eV, and 0.80 eV by this rule, whose mean error was 0.50 eV (77% of the rises' mean size). 40% of those layers were of O, CO, Cl or F, and 75% on pure metals. A full layer can jam, since a step's products need their whole size in it, which can give a false lack of growth. Growth can be very sensitive to those sizes: making one residue 7% smaller cut one cycle's a hundredfold, and giving fragments that differ only in H their own sizes, in place of one, moved some onsets by over 200 K, in several functionals alike. The model also assumes that H crowds only H, that bare metal atoms crowd only each other, that a co-reactant's own O, N, halogen, Si, B, Al or Zn species crowd only each other (but for O beside a halide or oxide precursor), and that all the rest crowd each other. In DFT's layers those groups do crowd each other. The assumption stands in for a real layer's defects and for reactions on top of it, so the groups' amounts can add up to more than a real face holds. One further run has a single group. Where a layer was calculated in two cells, and its lone fragment binds more strongly in the wider one than in the narrower, that gain is left out, as is any smaller repulsion."}, "checks_against_measurements": ["This model missed our pass mark against published processes (70% of each outcome right, and temperatures within 50 K, better than guessing their median and 75% in order). So did an earlier version, whose cases guided its changes. It ran at its own doses, on flat faces, and is fitted to no case, but wasn't built blind to any. Growth counted, self-limited or not, at any temperature that the paper tried, unless one foreign solid stayed favoured. The figures are rev-vdW-DF2's. Its new cases are too few for a pass. Of 6 processes that grew the metal, it grew it in 3, but all of those are just old cases with one more dose. In 6 that grew an oxide or a nitride, it grew no metal, but nothing else either. For 7 precursors, its temperatures of decomposition were a mean 219 K from the published ones (42% of the absolute temperature; +162 K with its sign), or 120 K (23%; +40 K) if their carbon can become graphite, against 85 K for guessing their median. Many of the published ones are only upper bounds, and one is disputed. On the old cases, which are no test of the changes, it grew the metal in 19 of the 24 that did (RPBE in 4, and rev-vdW-DF2 in 2 if every adsorbate crowds every other), and wrongly in 3 of the 11 that didn't. It was off by 78 K (16%; +58 K) in 18 lowest reported temperatures of growth, against 47 K for guessing, and by 267 K (50%; +255 K) in 8 of decomposition, or 126 K (24%; +37 K) with graphite, against 86 K. Temperatures outside 50 to 650 °C count as those ends, and without graphite 9 of the 15 precursors didn't decompose below 650 °C. Most of the processes that grew the metal burn the ligands of Ru, Rh or Ir, and none confirms the model's growth from a chloride, or of a silicide or an aluminide.", "The model also missed our pass mark on published processes for Co, Cu, Ni, Pt, W and four nitrides, with no silicide or aluminide among them. They were listed beforehand, but the model was then changed after runs on closely related cycles, and a few weren't calculated. In rev-vdW-DF2 it grew the metal in 13 of 15 that did (7 if every adsorbate crowds every other, and 4 in RPBE), though two of those were only a Cu precursor's own decomposition. The count stayed at 13 until more of nitrogen's steps were added, which made it 14, but that came after these results had been seen, so the gain is no test. It grew the metal in just 2 of 12 more that had been set aside as poorer tests. It grew a conducting nitride in 2 of 10 that did, and only from 450 °C. Of 28 that gave an oxide, another nitride or nothing, it wrongly grew the conductor in 11 (4 with that crowding), and nothing in 14. With O₂ or O₃ as the only co-reactant, all 12 processes of Co, Cu, Ni and W really gave oxides, but it gave the metal in 7. It was off by a mean 122 K (23% of the absolute temperature; +89 K with its sign) in 11 lowest reported temperatures of growth, most of all on the nitrides, against 79 K for guessing their median. In 11 temperatures of decomposition, many only bounds and none on Cu or Ni, it was off by 264 K (51%; +264 K), or 135 K (26%; +84 K) with graphite, against 66 K. Those figures count as 650 °C the 2 that didn't grow below that, and the 7 that didn't decompose (1 with graphite).", "Against the tabulated enthalpies of 26 whole reactions of 12 precursors (halides, carbonyls and RuO₄), for each molecule of precursor, the mean absolute error was 1.57 eV (47% of the mean size) in rev-vdW-DF2, 1.59 (47%) in r²SCAN+rVV10, 1.94 (57%) in optB88-vdW and 1.76 (52%) in RPBE. Every one was too far uphill in every method, so the methods' spread doesn't show this error. VASP repeated three of them in all but RPBE, and was a further 0.05 to 0.36 eV uphill (2% to 13% of the error). In rev-vdW-DF2, 93 differences between them of over 0.3 eV (5.1 on average) were 15% off, and 95% had the right sign. So rev-vdW-DF2 missed our pass mark (0.5 eV and 15%). For 3 that burn two precursors' ligands, the mean absolute error was 5.53 eV (8.9% of the mean size) in rev-vdW-DF2, 4.46 (7.1%) in r²SCAN+rVV10, 5.67 (9.1%) in optB88-vdW and 4.88 (7.8%) in RPBE. So rev-vdW-DF2 missed our pass mark (the same).", "Against 15 barriers of small molecules on Ru, Rh, Ir and NiAl, derived from measurements (three are those of functionals that match molecular beams, one of them RPBE), the mean absolute error was 0.41 eV (46% of the mean size) in rev-vdW-DF2, 0.50 (55%) in r²SCAN+rVV10, 0.35 (39%) in optB88-vdW and 0.16 (18%) in RPBE. On average rev-vdW-DF2 put the 7 from the gas 0.56 eV (77%) too low, the 5 splittings on the surface 0.29 eV (31%) too low and the 3 recombinations 0.28 eV (22%) too high. In rev-vdW-DF2, 29 differences between them of over 0.2 eV (0.87 on average) were 58% off, and 86% had the right sign. So rev-vdW-DF2 missed our pass mark (0.2 eV and 25%, with differences under 50% off and 85% right in sign). RPBE met it. Trends between faces are barely tested. No measured case had a halogen, a precursor or a large ligand, or was on Mo or a silicide.", "Against 9 binding energies of H, O and small molecules on Ru, Rh and Ir, derived from measurements, the mean absolute error was 0.33 eV (29% of the mean size) in rev-vdW-DF2, 0.49 (43%) in r²SCAN+rVV10, 0.33 (29%) in optB88-vdW and 0.29 (25%) in RPBE. In rev-vdW-DF2, all of them were too strong. RPBE's error is mostly that of NH₃ and two alkanes, which it binds too weakly or not at all. In rev-vdW-DF2, 7 differences between them of over 0.2 eV (0.61 on average) were 25% off, and 100% had the right sign. So rev-vdW-DF2 missed our pass mark (0.2 eV and 25%, with differences under 50% off and 85% right in sign). Trends between faces are barely tested. No measured case had a halogen, a precursor or a large ligand, or was on Mo or a compound."], "this_network": {"fragments": 94, "steps": {"with a saddle": 167, "with no saddle on their lowest proposed path": 1, "with an estimated top": 4}, "layers": 14}, "how_steps_are_given": "Each functional's list is the reaction energy and the barrier (electronic, in eV), and log10 of the rate constant per second at 200, 300 and 400 °C. All are for the bare face, and count from reactants that lie apart, so crowding changes them. A rate is the constant times each reactant's coverage, and a landing's is for one site at its dose's pressure. The bonds and the prefactor are rev-vdW-DF2's, and the prefactor goes with the electronic barrier at 300 °C. The lists of fastest steps rank only scissions, chosen transfers and desorption, and not additions or most other reverse steps, which may be faster.", "cycle": {"simulation": "rev-vdW-DF2's at 300 °C", "outcome": "self-limited growth", "its last cycle's balance for each Cu atom, to two figures, without traces but with side reactions, which an endless supply of gas can make huge": "Cu(P(CH3)3)Cp(g) + 6.8 H2O2(g) → Cu(s) + 0.047 CpH(g) + P(CH3)3(g) + 0.094 CH3CCH(g) + 1.6 CO2(g) + 0.47 C2H2(g) + 1.9 CO(g) + 8.5 H2O(g)", "route": "One closed route along that cycle's net flows, for one unit of Cu. Others run beside it, so its net reaction needn't be the balance.", "net": {"reaction": "Cu(P(CH3)3)Cp(g) + 17/2 H2O2(g) → Cu(s) + P(CH3)3(g) + CO2(g) + 4 CO(g) + 11 H2O(g)", "agreement": "The functionals agree on the sign at 300 °C, where they differ by up to 1.05 eV, or 4% of its mean size.", "by_other_methods": {"about": "Enthalpy at 298 K, partly from measurement. The gases and the solid's free atoms are in each method, in Gaussians, with rev-vdW-DF2's vibrations. The atoms condense by their elements' measured enthalpies of sublimation (CRC Handbook, 2000), and a compound forms from its elements in rev-vdW-DF2. It has no spin–orbit coupling, whose lowering of a heavy atom would put deposition further downhill. No rate or simulation uses it. Against the tabulated enthalpies of 12 reductions of gaseous halides and oxides by H₂, the mean absolute error was 0.46 eV (20% of the mean size) in ωB97M-V, 0.55 (23%) in ωB97M(2) and 0.35 (15%) in CCSD(T). So ωB97M-V missed our pass mark (0.5 eV and 15%). On the 26 reactions by which the slabs' methods were checked, the mean absolute error was 0.72 eV (21% of the mean size) in ωB97M-V, 0.85 (25%) in ωB97M(2) and 0.32 (9.4%) in CCSD(T). On the 3 that burn ligands, the mean absolute error was 1.68 eV (2.7% of the mean size) in ωB97M-V, 1.68 (2.7%) in ωB97M(2) and 0.32 (2.1%) in CCSD(T) (on the 1 that gave a value). No scored case had Rh or Ir.", "enthalpy_at_25_°C_eV": {"CCSD(T)": -25.66, "ωB97M-V": -25.47, "ωB97M(2)": -25.42}}}, "doses": [{"dose": "Cu(P(CH3)3)Cp", "sum": "Cu(P(CH3)3)Cp(g) → Cu(s) + P(CH3)3(g) + (Cp)*", "steps": [{"step": "Cu(P(CH3)3)Cp(g) → Cu(P(CH3)3)(Cp)*", "rev-vdW-DF2": [-1.71, 0.0, 3.8, 3.7, 3.7], "r²SCAN+rVV10": [-2.17, 0.0, 3.8, 3.7, 3.7], "optB88-vdW": [-1.86, 0.0, 3.8, 3.7, 3.7], "RPBE": [0.12, 0.12, -2.1, -1.7, -1.4]}, {"step": "Cu(P(CH3)3)(Cp)* → Cu(P(CH3)3)* + (Cp)*", "note": "Its lowest proposed path had no saddle. Any further barrier is the height of a pose on that path over the lowest one.", "rev-vdW-DF2": [-0.26, 0.03, 11.6, 11.7, 11.7], "r²SCAN+rVV10": [-0.29, 0.0, 12.2, 12.2, 12.1], "optB88-vdW": [-0.21, 0.09, 11.0, 11.2, 11.3], "RPBE": [-0.36, 0.08, 11.2, 11.3, 11.4], "log10_prefactor": 12.0}, {"step": "Cu(P(CH3)3)* → Cu* + P(CH3)3*", "rev-vdW-DF2": [0.17, 0.7, 5.1, 6.4, 7.3], "r²SCAN+rVV10": [0.14, 0.63, 5.8, 6.9, 7.7], "optB88-vdW": [0.17, 0.71, 5.0, 6.3, 7.2], "RPBE": [0.54, 1.05, 1.4, 3.3, 4.6], "bonds_at_the_saddle": "Cu–P 2.43 Å", "log10_prefactor": 12.5}, {"step": "P(CH3)3* → P(CH3)3(g)", "rev-vdW-DF2": [1.46, 1.46, 1.7, 4.2, 6.0], "r²SCAN+rVV10": [1.77, 1.77, -1.5, 1.5, 3.7], "optB88-vdW": [1.51, 1.51, 1.2, 3.8, 5.6], "RPBE": [0.48, 0.48, 12.2, 12.8, 13.1], "log10_prefactor": 17.1}, {"step": "Cu* → Cu(s)"}]}, {"dose": "H2O2", "sum": "(Cp)* + 17/2 H2O2(g) → CO2(g) + 4 CO(g) + 11 H2O(g)", "steps": [{"step": "H2O2(g) → H2O2*", "times": "17/2", "rev-vdW-DF2": [-0.38, 0.0, 5.1, 5.1, 5.1], "r²SCAN+rVV10": [-0.54, 0.0, 5.1, 5.1, 5.1], "optB88-vdW": [-0.42, 0.0, 5.1, 5.1, 5.1], "RPBE": [0.07, 0.07, 1.9, 2.2, 2.5]}, {"step": "H2O2* → 2 OH*", "times": "17/2", "rev-vdW-DF2": [-3.24, 0.08, 11.9, 12.0, 12.1], "r²SCAN+rVV10": [-3.82, 0.05, 12.1, 12.2, 12.3], "optB88-vdW": [-3.26, 0.07, 11.9, 12.0, 12.1], "RPBE": [-2.69, 0.2, 10.6, 10.9, 11.2], "bonds_at_the_saddle": "O–O 1.53 Å", "log10_prefactor": 12.7}, {"step": "2 OH* → H2O* + O*", "times": "11", "rev-vdW-DF2": [0.55, 0.55, 8.4, 9.3, 9.9], "r²SCAN+rVV10": [0.78, 0.78, 5.9, 7.5, 8.5], "optB88-vdW": [0.56, 0.56, 8.3, 9.3, 9.8], "RPBE": [0.26, 0.34, 10.2, 10.7, 11.0], "bonds_at_the_saddle": "O–H 1.38 Å, H–O 1.11 Å", "log10_prefactor": 14.2}, {"step": "(Cp)* + O* → cyclo[CCHCHCHCH]* + OH*", "rev-vdW-DF2": [0.6, 1.12, 2.3, 4.1, 5.4], "r²SCAN+rVV10": [0.58, 1.18, 1.6, 3.5, 4.9], "optB88-vdW": [0.62, 1.18, 1.6, 3.5, 4.9], "RPBE": [0.62, 1.15, 1.9, 3.8, 5.1], "bonds_at_the_saddle": "C–H 1.48 Å, H–O 1.20 Å", "log10_prefactor": 13.9}, {"step": "cyclo[CCHCHCHCH]* + O* → cyclo[CCH(O)CHCHCH]*", "rev-vdW-DF2": [0.2, 0.86, 3.6, 5.2, 6.3], "r²SCAN+rVV10": [0.41, 1.07, 1.3, 3.4, 4.8], "optB88-vdW": [0.16, 0.82, 4.0, 5.6, 6.6], "RPBE": [-0.08, 0.71, 5.2, 6.6, 7.5], "bonds_at_the_saddle": "O–C 2.00 Å", "log10_prefactor": 12.8}, {"step": "cyclo[CCH(O)CHCHCH]* + O* → cyclo[C(O)CCHCHCH]* + OH*", "rev-vdW-DF2": [-0.81, 0.58, 8.4, 9.3, 9.9], "r²SCAN+rVV10": [-0.96, 0.7, 7.1, 8.2, 9.0], "optB88-vdW": [-0.7, 0.62, 7.9, 8.9, 9.6], "RPBE": [-0.48, 0.58, 8.4, 9.3, 9.9], "bonds_at_the_saddle": "C–H 1.28 Å, H–O 1.38 Å", "log10_prefactor": 14.4}, {"step": "cyclo[C(O)CCHCHCH]* → CHCHCHCCO*", "rev-vdW-DF2": [0.61, 1.38, -0.4, 2.2, 3.9], "r²SCAN+rVV10": [0.66, 1.46, -1.2, 1.4, 3.3], "optB88-vdW": [0.59, 1.41, -0.7, 1.9, 3.7], "RPBE": [0.33, 1.24, 1.1, 3.4, 5.0], "bonds_at_the_saddle": "C–C 2.10 Å", "log10_prefactor": 14.3}, {"step": "CHCHCHCCO* → CHCHCHC* + CO*", "rev-vdW-DF2": [0.17, 0.8, 4.9, 6.3, 7.3], "r²SCAN+rVV10": [0.17, 0.88, 4.1, 5.7, 6.8], "optB88-vdW": [0.14, 0.77, 5.3, 6.6, 7.6], "RPBE": [0.06, 0.76, 5.4, 6.7, 7.7], "bonds_at_the_saddle": "C–C 1.98 Å", "log10_prefactor": 13.4}, {"step": "CHCHCHC* + O* → CHCHCHCO*", "rev-vdW-DF2": [-0.66, 0.86, 4.4, 6.0, 7.1], "r²SCAN+rVV10": [-0.52, 0.95, 3.4, 5.2, 6.4], "optB88-vdW": [-0.64, 0.86, 4.3, 5.9, 7.0], "RPBE": [-0.77, 0.89, 4.1, 5.7, 6.9], "bonds_at_the_saddle": "C–O 2.11 Å", "log10_prefactor": 13.5}, {"step": "CHCHCHCO* → CHCHCH* + CO*", "rev-vdW-DF2": [-0.06, 0.68, 6.5, 7.7, 8.6], "r²SCAN+rVV10": [-0.22, 0.62, 7.1, 8.2, 9.0], "optB88-vdW": [0.01, 0.74, 5.8, 7.1, 8.1], "RPBE": [-0.07, 0.67, 6.5, 7.7, 8.6], "bonds_at_the_saddle": "C–C 1.93 Å", "log10_prefactor": 13.7}, {"step": "CHCHCH* + O* → CHCHCHO*", "rev-vdW-DF2": [-0.64, 0.88, 3.8, 5.4, 6.6], "r²SCAN+rVV10": [-0.3, 1.11, 1.4, 3.4, 4.9], "optB88-vdW": [-0.71, 0.84, 4.2, 5.8, 6.9], "RPBE": [-0.99, 0.82, 4.4, 5.9, 7.0], "bonds_at_the_saddle": "C–O 2.02 Å", "log10_prefactor": 13.2}, {"step": "CHCHCHO* → CHCHCO* + H*", "rev-vdW-DF2": [0.5, 0.88, 5.5, 6.8, 7.8], "r²SCAN+rVV10": [0.43, 0.85, 5.8, 7.1, 8.0], "optB88-vdW": [0.56, 0.99, 4.3, 5.9, 7.0], "RPBE": [0.53, 0.96, 4.6, 6.1, 7.2], "bonds_at_the_saddle": "C–H 1.69 Å", "log10_prefactor": 14.6}, {"step": "CHCHCO* → C2H2* + CO*", "rev-vdW-DF2": [-0.36, 0.68, 6.0, 7.2, 8.0], "r²SCAN+rVV10": [-0.59, 0.57, 7.2, 8.1, 8.8], "optB88-vdW": [-0.28, 0.75, 5.2, 6.5, 7.5], "RPBE": [-0.29, 0.8, 4.7, 6.1, 7.1], "bonds_at_the_saddle": "C–C 1.83 Å", "log10_prefactor": 13.1}, {"step": "C2H2* + O* → CHC* + OH*", "rev-vdW-DF2": [0.07, 1.14, 2.8, 4.7, 6.1], "r²SCAN+rVV10": [0.02, 1.25, 1.7, 3.8, 5.3], "optB88-vdW": [0.07, 1.17, 2.5, 4.5, 5.9], "RPBE": [0.11, 1.14, 2.8, 4.7, 6.1], "bonds_at_the_saddle": "C–H 1.32 Å, H–O 1.34 Å", "log10_prefactor": 14.8}, {"step": "CHC* + O* → C2* + OH*", "rev-vdW-DF2": [-0.01, 0.89, 4.9, 6.4, 7.4], "r²SCAN+rVV10": [-0.08, 0.98, 4.0, 5.6, 6.8], "optB88-vdW": [-0.01, 0.89, 4.9, 6.4, 7.4], "RPBE": [0.05, 0.87, 5.1, 6.5, 7.6], "bonds_at_the_saddle": "C–H 1.40 Å, H–O 1.24 Å", "log10_prefactor": 14.2}, {"step": "C2* + O* → CCO*", "rev-vdW-DF2": [-1.55, 1.54, -3.0, -0.2, 1.8], "r²SCAN+rVV10": [-1.17, 1.84, -6.2, -2.8, -0.4], "optB88-vdW": [-1.55, 1.54, -3.0, -0.2, 1.8], "RPBE": [-2.01, 1.5, -2.5, 0.2, 2.2], "bonds_at_the_saddle": "C–O 1.82 Å", "log10_prefactor": 13.4}, {"step": "CCO* + O* → CC(O)O*", "rev-vdW-DF2": [0.86, 1.18, 0.2, 2.4, 3.9], "r²SCAN+rVV10": [1.08, 1.3, -1.1, 1.3, 3.0], "optB88-vdW": [0.9, 1.21, -0.1, 2.1, 3.6], "RPBE": [0.78, 1.28, -0.9, 1.5, 3.1], "bonds_at_the_saddle": "C–O 1.79 Å", "log10_prefactor": 12.8}, {"step": "CC(O)O* → CO2* + C*", "rev-vdW-DF2": [0.43, 0.76, 5.6, 7.0, 8.0], "r²SCAN+rVV10": [0.47, 0.78, 5.4, 6.9, 7.9], "optB88-vdW": [0.41, 0.75, 5.7, 7.1, 8.1], "RPBE": [0.1, 0.69, 6.3, 7.6, 8.5], "bonds_at_the_saddle": "C–C 2.13 Å", "log10_prefactor": 13.7}, {"step": "CO2* → CO2(g)", "rev-vdW-DF2": [0.14, 0.14, 12.6, 12.7, 12.8], "r²SCAN+rVV10": [0.21, 0.21, 11.9, 12.1, 12.2], "optB88-vdW": [0.19, 0.19, 12.1, 12.3, 12.4], "RPBE": [-0.08, 0.0, 13.0, 13.1, 13.1], "log10_prefactor": 14.0}, {"step": "H2O* → H2O(g)", "times": "11", "rev-vdW-DF2": [0.31, 0.31, 11.7, 12.1, 12.3], "r²SCAN+rVV10": [0.44, 0.44, 10.2, 10.8, 11.3], "optB88-vdW": [0.32, 0.32, 11.5, 11.9, 12.2], "RPBE": [-0.04, 0.0, 13.0, 13.1, 13.1], "log10_prefactor": 14.8}, {"step": "C* + O* → CO*", "rev-vdW-DF2": [-2.74, 0.99, 3.0, 4.8, 6.1], "r²SCAN+rVV10": [-2.49, 1.15, 1.2, 3.3, 4.8], "optB88-vdW": [-2.74, 0.99, 3.0, 4.8, 6.1], "RPBE": [-3.07, 0.97, 3.2, 5.0, 6.2], "bonds_at_the_saddle": "C–O 2.02 Å", "log10_prefactor": 13.5}, {"step": "CO* → CO(g)", "times": "4", "rev-vdW-DF2": [0.93, 0.93, 6.4, 7.9, 9.0], "r²SCAN+rVV10": [1.14, 1.14, 4.1, 6.1, 7.4], "optB88-vdW": [0.86, 0.86, 7.1, 8.5, 9.5], "RPBE": [0.47, 0.47, 11.2, 11.9, 12.4], "log10_prefactor": 16.1}, {"step": "H* + O* → OH*", "rev-vdW-DF2": [-0.57, 1.07, 2.8, 4.7, 6.1], "r²SCAN+rVV10": [-0.5, 1.22, 1.2, 3.4, 5.0], "optB88-vdW": [-0.58, 1.1, 2.5, 4.5, 5.9], "RPBE": [-0.58, 1.05, 3.1, 4.9, 6.3], "bonds_at_the_saddle": "O–H 1.52 Å", "log10_prefactor": 14.1}]}]}, "competing_reactions": {"fastest_steps_of_each_reactant_and_ligand": {"Cu(P(CH3)3)(Cp)*": [{"step": "Cu(P(CH3)3)(Cp)* → Cu(P(CH3)3)* + (Cp)*", "values": "as above"}, {"step": "Cu(P(CH3)3)(Cp)* + O* → Cu(P(CH3)3)* + cyclo[CH(O)CHCHCHCH]*", "note": "Its top isn't a converged saddle, but is held where a learned potential's was.", "rev-vdW-DF2": [0.36, 0.41, 7.3, 8.1, 8.7], "r²SCAN+rVV10": [0.5, 0.61, 5.2, 6.4, 7.2], "optB88-vdW": [0.43, 0.43, 7.5, 8.3, 8.9], "RPBE": [0.25, 0.26, 8.9, 9.5, 9.8], "log10_prefactor": 11.7}, {"step": "Cu(P(CH3)3)(Cp)* → Cu(Cp)* + P(CH3)3*", "rev-vdW-DF2": [-0.28, 0.41, 7.3, 8.1, 8.7], "r²SCAN+rVV10": [-0.3, 0.43, 7.0, 7.9, 8.4], "optB88-vdW": [-0.25, 0.4, 7.4, 8.2, 8.7], "RPBE": [-0.58, 0.52, 6.2, 7.1, 7.8], "bonds_at_the_saddle": "Cu–P 2.50 Å", "log10_prefactor": 11.7}, {"step": "Cu(P(CH3)3)(Cp)* → Cu(P(CH3)3)Cp(g)", "rev-vdW-DF2": [1.71, 1.71, -0.7, 2.4, 4.6], "r²SCAN+rVV10": [2.17, 2.17, -5.5, -1.6, 1.2], "optB88-vdW": [1.86, 1.86, -2.2, 1.1, 3.5], "RPBE": [-0.12, 0.0, 13.0, 13.1, 13.1], "log10_prefactor": 17.5}], "H2O2*": [{"step": "H2O2* → 2 OH*", "values": "as above"}, {"step": "H2O2* → H2O2(g)", "rev-vdW-DF2": [0.38, 0.38, 11.4, 12.0, 12.3], "r²SCAN+rVV10": [0.54, 0.54, 9.8, 10.6, 11.2], "optB88-vdW": [0.42, 0.42, 11.1, 11.7, 12.1], "RPBE": [-0.07, 0.0, 13.0, 13.1, 13.1], "log10_prefactor": 15.3}, {"step": "H2O2* → OOH* + H*", "rev-vdW-DF2": [-0.1, 0.85, 4.5, 5.8, 6.7], "r²SCAN+rVV10": [-0.37, 0.79, 5.1, 6.3, 7.1], "optB88-vdW": [-0.1, 0.88, 4.2, 5.5, 6.4], "RPBE": [0.23, 1.07, 2.1, 3.8, 5.0], "bonds_at_the_saddle": "O–H 1.53 Å", "log10_prefactor": 13.2}], "P(CH3)3*": [{"step": "P(CH3)3* → P(CH3)3(g)", "values": "as above"}, {"step": "P(CH3)3* → P(CH3)2* + CH3*", "rev-vdW-DF2": [0.85, 1.66, -4.4, -1.4, 0.7], "r²SCAN+rVV10": [0.63, 1.66, -4.4, -1.4, 0.8], "optB88-vdW": [0.95, 1.71, -4.9, -1.8, 0.4], "RPBE": [1.01, 1.84, -6.2, -2.9, -0.5], "bonds_at_the_saddle": "C–P 2.58 Å", "log10_prefactor": 13.3}], "(Cp)*": [{"step": "(Cp)* + O* → cyclo[CCHCHCHCH]* + OH*", "values": "as above"}, {"step": "(Cp)* → cyclo[CCHCHCHCH]* + H*", "rev-vdW-DF2": [1.16, 1.86, -5.2, -2.1, 0.2], "r²SCAN+rVV10": [1.08, 1.89, -5.5, -2.3, 0.0], "optB88-vdW": [1.2, 1.93, -5.9, -2.6, -0.3], "RPBE": [1.2, 1.89, -5.5, -2.3, 0.0], "bonds_at_the_saddle": "C–H 1.81 Å", "log10_prefactor": 14.3}, {"step": "(Cp)* → CHCHCHCHCH*", "rev-vdW-DF2": [1.5, 1.93, -7.5, -4.0, -1.6], "r²SCAN+rVV10": [1.31, 1.86, -6.7, -3.4, -1.1], "optB88-vdW": [1.56, 2.01, -8.3, -4.7, -2.2], "RPBE": [1.61, 2.07, -9.0, -5.3, -2.7], "bonds_at_the_saddle": "C–C 2.40 Å", "log10_prefactor": 12.9}]}, "the_precursor_alone": {"about": "One dose and purge of the precursor on the clean face at 400 °C, in rev-vdW-DF2's simulation.", "gases_given_off_less_taken_up_per_nm2": {"Cu(P(CH3)3)Cp(g)": -4.4, "P(CH3)3(g)": 4.4, "CpH(g)": 1.5, "C2H2(g)": 0.018}, "left_on_each_nm2": {"(Cp)*": 1.7, "cyclo[CCHCHCHCH]*": 0.53, "Cu(cyclo[CCHCHCHCH])*": 0.43, "CHCCHCHC*": 0.19, "C2*": 0.088}, "one_of_its_routes": "Cu(P(CH3)3)Cp(g) → Cu(s) + P(CH3)3(g) + (Cp)*", "steps": [{"step": "Cu(P(CH3)3)Cp(g) → Cu(P(CH3)3)(Cp)*", "values": "as above"}, {"step": "Cu(P(CH3)3)(Cp)* → Cu(P(CH3)3)* + (Cp)*", "values": "as above"}, {"step": "Cu(P(CH3)3)* → Cu* + P(CH3)3*", "values": "as above"}, {"step": "P(CH3)3* → P(CH3)3(g)", "values": "as above"}, {"step": "Cu* → Cu(s)", "values": "as above"}]}, "by_thermodynamics": {"about": "Each reactant's most favourable overall reaction by itself or with the film, whatever its rate, among the calculated solids and this network's gases, by rev-vdW-DF2's free energy at 300 °C.", "Cu(P(CH3)3)Cp": {"reaction": "2 Cu(s) + Cu(P(CH3)3)Cp(g) → Cu3P(s) + 9/2 C(s) + 7/2 CH4(g)", "agreement": "The functionals agree on the sign at 300 °C, where they differ by up to 0.92 eV, or 18% of its mean size."}, "H2O2": {"reaction": "2 Cu(s) + H2O2(g) → Cu2O(s) + H2O(g)", "agreement": "The functionals agree on the sign at 300 °C, where they differ by up to 0.50 eV, or 21% of its mean size."}}, "decomposition_in_the_gas": {"method": "Single points in Gaussian bases in our DFT code, on PBE0-D3(BJ) structures, for the single steps that a search with the learned potential OrbMol-v2 found likeliest. Saddles have transition-state theory's rates, and bonds that break without one a ceiling, from rejoining at every collision. The rates are for 10 Pa of the vapour in 100 Pa of N2, and are forward ones alone, so less is lost where the products rejoin. Surfaces, chains and routes of several steps aren't counted, and can be far faster. Against 5 measured rates of silanes' and aluminium alkyls' eliminations at high pressure, the rates were off by a mean factor of 18.1 in ωB97M-V, 19.8 in PBE0-D3(BJ) and 86.0 in r²SCAN-D4. As free-energy barriers, in ωB97M-V, 8 differences between them of over 0.2 eV (0.68 on average) were 29% off, and 100% had the right sign. So ωB97M-V missed our pass mark (tenfold, with differences under 50% off and 85% right in sign). No transition metal's rate was checked, nor the slowing at low pressure. These rates aren't in the simulation.", "Cu(P(CH3)3)Cp": {"fastest_at_400_°C": "Cu(P(CH3)3)Cp → CuCp + P(CH3)3", "doubts": ["Some of these results are doubtful; see the notes after them."], "log10 of a ceiling on the calculated channels' forward rate per second at 200, 300 and 400 °C": {"ωB97M-V": [-5.2, -1.2, 1.6], "PBE0-D3(BJ)": [-7.0, -2.7, 0.3], "r²SCAN-D4": [-10.7, -5.7, -2.3], "ωB97M(2)": [-9.4, -4.7, -1.4], "CCSD(T)": [-8.1, -3.6, -0.4]}, "notes_on_the_results": {"doubts": ["ωB97M-V's energy of Cu(P(CH3)3)Cp → CuCp + P(CH3)3 is 26 kJ/mol below CCSD(T)'s 240 (both electronic), so the main value is unsure."]}}, "H2O2": {"fastest_at_400_°C": "H2O2 → 2 OH", "doubts": ["The total lacks H2O2 → H2 + O2, which has no rate but may be faster."], "log10 of a ceiling on the calculated channels' forward rate per second at 200, 300 and 400 °C": {"ωB97M-V": [-11.9, -8.1, -5.5], "PBE0-D3(BJ)": [-11.1, -7.5, -4.9], "r²SCAN-D4": [-10.5, -7.0, -4.5], "ωB97M(2)": [-12.1, -8.3, -5.6], "CCSD(T)": [-11.5, -7.8, -5.2]}}}}, "simulated_growth": {"about": "Simulated every 25 °C. Growth is the metal's atoms a nm² in the last cycle, and counts from 0.15. It's unlimited, as in chemical vapour deposition, if it's over 30 or if a dose of the precursor by itself still deposits over a quarter as much after 200 to 1,900 s of it, on the shared steps, which lack any traps or routes that this cycle's add. That deposit may then still be changing, by tenfold or more. What one reactant deposits otherwise is named at about that share, and etching is a net loss of the metal. Such rates assume an endless supply of gas. Self-limited growth needn't be saturated, since the cycle may clear the residues that stop a reactant by itself. A window is where growth is self-limited, the metal's share of the deposit is within 9 at.% of the film's, the precursor doesn't go on depositing with its residues, and no foreign solid is named. One is named only if it's favoured at the end of every dose (in unlimited growth, of the precursor's), among the elements and the incomplete set of compounds, nearly all binary, that were calculated. The face also has to hold over one atom a nm² of each of its foreign elements, even if only in whole ligands, so a solid may be favoured within a window too. Of several, the one that gains most for each of its atoms is named, though another may be more stable. All four functionals put every checked deposition from a halide, a carbonyl or RuO4 too far uphill, by about half of its enthalpy's mean size, so a lack of growth, or etching, may be false even where they agree.", "doubt": "As the precursor lands, a ligand already lets go of much of its hold on the metal, so its binding includes that, and its first barriers aren't those of the whole molecule. Whether a search finds such a form is partly chance, and can make similar precursors' binding differ by over 2 eV. The precursor's carbon has no sink in the model's main runs, so any that stays shuts the face, and limits the growth by assumption. A lack of deposition by the precursor alone, or a window's upper end, is therefore no sign that it's stable. In the other limit, if its carbon can also become graphite with no barrier, which may be too easy, the precursor alone first goes on depositing at 400 °C in rev-vdW-DF2. Only bare C atoms and chains become graphite, so any other fragments can jam the face, and delay that by over 100 K. Near or below the simulated amounts of O*, DFT's layers rebuild the face or react, so their saturation is unsure, and a real face may go on reacting.", "rev-vdW-DF2": {"outcomes": {"50 to 125 °C": "no growth of Cu, with solid C favoured", "150 to 175 °C": "self-limited growth, with solid C favoured", "200 to 650 °C": "self-limited growth"}, "°C": [100, 150, 200, 250, 300, 350, 400], "Cu in a cycle": [0.0077, 0.6, 4.2, 4.9, 4.9, 5.0, 5.3], "Cu from the precursor alone, with no sink for its carbon": [0, 0, 0, 0, 0.016, 0.029, 0.028], "Cu from the precursor alone, if its residues can form solids, and its carbon graphite, with no barrier": [0, 0, 0, 0, 0.016, 0.028, 0.22], "C left in broken ligands by its first dose": [0, 0, 0, 0.043, 0.81, 3.0, 6.0], "at_125_°C_where_the_cycles_give_no_growth": {"left_on_each_nm2": {"O*": 7.3, "CHCHCCO*": 2.9, "cyclo[C(O)CCHCHCH]*": 0.75, "C2*": 0.21}, "most_limiting_step": "CHCHCCO* → CCO* + C2H2*, in the dose and purge of H2O2. Its barrier on the bare face is 1.23 eV. Made ten times faster both ways, it raises the growth a few cycles later from 0.13 to 0.36, the most of 35 tried that pile up no residue. Over the last 20 of 200 more cycles the mean growth is 0.2 with that haste, and 0.14 without."}}, "r²SCAN+rVV10": {"outcomes": {"50 to 125 °C": "no growth of Cu, with solid C favoured", "150 to 225 °C": "self-limited growth, with solid C favoured", "250 to 650 °C": "self-limited growth"}, "°C": [100, 150, 200, 250, 300, 350, 400], "Cu in a cycle": [0, 0.15, 1.4, 5.2, 5.6, 5.5, 6.0], "Cu from the precursor alone, with no sink for its carbon": [0, 0, 0, 0, 0.015, 0.024, 0.027], "Cu from the precursor alone, if its residues can form solids, and its carbon graphite, with no barrier": [0, 0, 0, 0, 0.016, 0.02, 0.65], "C left in broken ligands by its first dose": [0, 0, 0, 0.035, 0.71, 2.8, 5.6], "at_125_°C_where_the_cycles_give_no_growth": {"left_on_each_nm2": {"O*": 8.8, "CHCHCCO*": 3.3, "cyclo[C(O)CCHCHCH]*": 0.44, "CCO*": 0.32}, "most_limiting_step": "None was confirmed. Making H2O2* → 2 OH* ten times faster both ways raises the growth a few cycles later from 0.015 to 0.025, the most of 26 tried that pile up no residue, but that gain fades. Over the last 20 of 200 more cycles the mean growth is 0.021 with that haste, and 0.016 without. No other step was followed so long."}}, "optB88-vdW": {"outcomes": {"50 to 125 °C": "no growth of Cu, with solid C favoured", "150 to 200 °C": "self-limited growth, with solid C favoured", "225 to 650 °C": "self-limited growth"}, "°C": [100, 150, 200, 250, 300, 350, 400], "Cu in a cycle": [0.014, 0.34, 3.8, 4.9, 4.9, 5.1, 5.5], "Cu from the precursor alone, with no sink for its carbon": [0, 0, 0, 0, 0.0084, 0.028, 0.026], "Cu from the precursor alone, if its residues can form solids, and its carbon graphite, with no barrier": [0, 0, 0, 0, 0.0084, 0.024, 0.15], "C left in broken ligands by its first dose": [0, 0, 0, 0.014, 0.3, 2.2, 5.8], "at_125_°C_where_the_cycles_give_no_growth": {"left_on_each_nm2": {"O*": 7.9, "CHCHCCO*": 2.6, "cyclo[C(O)CCHCHCH]*": 0.94, "C2*": 0.28}, "most_limiting_step": "None was confirmed. Making CHCHCCO* → CCO* + C2H2* ten times faster both ways raises the growth a few cycles later from 0.11 to 0.24, the most of 36 tried that pile up no residue, but that gain fades. Over the last 20 of 200 more cycles the mean growth is 0.16 with that haste, and 0.11 without. No other step was followed so long."}}, "RPBE": {"outcomes": {"50 to 100 °C": "no growth of Cu", "125 to 350 °C": "no growth of Cu, with solid Cu2O favoured", "375 to 650 °C": "no growth of Cu"}, "°C": [100, 150, 200, 250, 300, 350, 400], "Cu in a cycle": [0, 0, 0, 0.0059, 0.0094, 0.014, 0.02], "Cu from the precursor alone, with no sink for its carbon": [0, 0, 0, 0, 0, 0, 0], "Cu from the precursor alone, if its residues can form solids, and its carbon graphite, with no barrier": [0, 0, 0, 0, 0, 0, 0], "C left in broken ligands by its first dose": [0, 0, 0, 0, 0, 0, 0], "at_400_°C_where_the_cycles_give_no_growth": {"left_on_each_nm2": {"O*": 6.7}, "most_limiting_step": "Cu(P(CH3)3)(Cp)* → Cu(P(CH3)3)* + (Cp)*, in the dose and purge of Cu(P(CH3)3)Cp. Its barrier on the bare face is 0.08 eV. Made ten times faster both ways, it raises the growth a few cycles later from 0.02 to 0.17, the most of 36 tried that pile up no residue. Over the last 20 of 200 more cycles the mean growth is 0.17 with that haste, and 0.02 without."}}, "rev-vdW-DF2, if every adsorbate crowds every other": {"50 to 125 °C": "no growth of Cu, with solid C favoured", "150 to 175 °C": "self-limited growth, with solid C favoured", "200 °C": "self-limited growth", "225 to 375 °C": "no growth of Cu, with solid CuO favoured", "400 °C": "no growth of Cu, with solid Cu2O favoured", "425 to 650 °C": "self-limited growth"}}, "one_simulated_cycle": {"about": "Cycle 22 of rev-vdW-DF2's simulation at 300 °C, on each nm². Only the largest amounts are given.", "doses": [{"dose": "Cu(P(CH3)3)Cp", "gases_given_off_less_taken_up": {"Cu(P(CH3)3)Cp(g)": -4.9, "P(CH3)3(g)": 4.9, "CO(g)": 4.0, "H2O(g)": 3.4, "C2H2(g)": 1.1, "CO2(g)": 0.59, "CpH(g)": 0.16}, "left_after_its_purge": {"(Cp)*": 1.6, "CHCHCHC*": 1.2, "Cu(cyclo[CCHCHCHCH])*": 0.48, "CCO*": 0.28, "cyclo[CCHCHCHCH]*": 0.14, "C2*": 0.13}}, {"dose": "H2O2", "gases_given_off_less_taken_up": {"H2O(g)": 38, "H2O2(g)": -34, "CO2(g)": 7.3, "CO(g)": 5.6, "C2H2(g)": 1.2, "CH3CCH(g)": 0.37, "H2(g)": 0.12}, "left_after_its_purge": {"O*": 8.8}}]}, "simulated_window_up_to_400_°C": {"rev-vdW-DF2": "200 to 400 °C", "r²SCAN+rVV10": "250 to 400 °C", "optB88-vdW": "225 to 400 °C", "RPBE": "none", "agreement": "The functionals disagree on whether there is one.", "rev-vdW-DF2, if every adsorbate crowds every other": "200 °C", "what the precursor's own deposition leaves of each window if its carbon can also become graphite with no barrier": {"rev-vdW-DF2": "200 to 400 °C", "r²SCAN+rVV10": "250 to 400 °C", "optB88-vdW": "225 to 400 °C"}, "caveat": "Within rev-vdW-DF2's window, a long dose of the precursor by itself favours solid C. It might go on decomposing on that solid, which the model can't show, so a real window may end far lower.", "solids_within_a_cycle": "At 300 °C rev-vdW-DF2 favours solid C after Cu(P(CH3)3)Cp, by 1.86 eV an atom; and CuO after H2O2, by 0.28 eV an atom. The model keeps such atoms on top, for another dose to remove, so a real film may be less pure, or that solid.", "self-limited growth, without the window's other conditions": {"rev-vdW-DF2": "150 to 400 °C", "r²SCAN+rVV10": "150 to 400 °C", "optB88-vdW": "150 to 400 °C", "RPBE": "none"}}}